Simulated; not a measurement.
{"material": "amorphous Sb₂₅As₂₃Ge₁₂Se₄₀", "nominal_atomic_percent": {"As": 23.0, "Ge": 12.0, "Sb": 25.0, "Se": 40.0}, "how_its_cells_were_made": "A learned potential (a NEP) cooled 6 melts of about 100 atoms (starting temperature 1200 K) at 0.7 K/ps, under 0.3 GPa, and another, PET-MAD, annealed them. VASP, in r²SCAN+rVV10 without spin, then relaxed each glass's atoms and volume at 0 K. The melts were cooled under a load, which was chosen to bring six trial glasses near their measured densities. So fast a quench leaves more disorder than a real glass has, and the composition may really crystallise or unmix.", "cell": "Number 4 of 6. One cell's values scatter about the glass's.", "atoms_in_the_cell": {"As": 23, "Ge": 12, "Sb": 25, "Se": 40}, "structure": {"method": "A learned potential's quench, last relaxed in r²SCAN+rVV10 by our DFT code.", "cubic_cell_side_angstrom": 14.326, "positions_angstrom": {"As": [[7.86, 0.12, 6.55], [0.87, 1.3, 0.12], [13.22, 12.01, 0.93], [11.59, 6.2, 11.44], [1.7, 1.98, 7.22], [9.74, 13.18, 2.02], [9.83, 11.64, 9.76], [0.47, 0.2, 8.47], [9.59, 0.06, 8.38], [2.54, 13.79, 0.25], [11.78, 14.04, 0.84], [13.36, 11.47, 10.12], [2.92, 0.36, 5.81], [10.13, 6.74, 0.72], [13.02, 9.05, 10.43], [10.98, 13.08, 4.21], [6.58, 7.21, 2.39], [8.69, 9.92, 1.83], [7.4, 4.95, 2.82], [9.88, 5.18, 2.64], [1.09, 11.27, 8.73], [2.26, 13.28, 9.66], [7.97, 7.94, 0.5]], "Ge": [[3.85, 13.51, 7.8], [13.91, 7.89, 3.77], [10.9, 13.37, 12.96], [11.93, 9.84, 0.34], [13.45, 5.18, 12.62], [14.22, 4.82, 5.9], [6.62, 5.12, 5.22], [6.53, 11.11, 1.59], [13.62, 9.1, 12.85], [5.46, 8.3, 10.91], [9.48, 0.63, 4.79], [7.86, 12.0, 6.41]], "Sb": [[9.43, 5.32, 12.83], [3.05, 6.68, 6.95], [11.59, 5.37, 8.8], [2.41, 3.18, 13.27], [4.69, 1.64, 1.93], [2.37, 7.04, 10.46], [0.54, 12.62, 13.2], [1.97, 10.2, 3.79], [9.88, 2.69, 8.08], [4.94, 1.94, 10.18], [10.34, 9.15, 10.65], [5.85, 10.74, 5.21], [10.5, 2.97, 14.08], [10.45, 7.02, 4.58], [6.53, 2.1, 13.71], [5.33, 1.22, 4.77], [11.76, 11.27, 7.95], [1.61, 2.08, 2.56], [4.46, 4.49, 1.89], [7.68, 7.91, 7.76], [8.08, 8.65, 4.1], [10.32, 1.89, 11.39], [14.32, 12.34, 3.4], [13.53, 2.2, 6.02], [4.77, 11.38, 13.06]], "Se": [[8.81, 14.32, 12.36], [6.62, 12.77, 14.23], [5.32, 3.38, 6.18], [6.68, 10.06, 11.87], [2.21, 13.53, 2.68], [1.44, 10.24, 12.81], [10.28, 2.79, 5.45], [1.89, 4.67, 1.06], [4.59, 9.92, 0.9], [0.33, 12.66, 6.86], [12.39, 2.83, 8.91], [5.81, 14.07, 9.05], [10.46, 11.03, 13.05], [4.63, 0.72, 12.48], [13.84, 6.32, 7.78], [0.63, 8.9, 5.66], [8.42, 5.58, 6.67], [10.26, 8.17, 8.12], [6.1, 12.58, 3.42], [5.19, 7.05, 5.45], [3.98, 11.33, 6.89], [11.64, 13.82, 7.31], [13.29, 5.59, 3.81], [5.59, 4.53, 13.87], [11.83, 8.91, 3.33], [1.15, 8.43, 2.07], [9.8, 11.22, 5.2], [4.01, 7.24, 12.47], [12.25, 0.12, 11.31], [2.2, 4.88, 5.3], [7.1, 3.02, 11.02], [3.56, 5.19, 8.99], [3.82, 8.99, 9.34], [7.13, 6.83, 10.08], [0.36, 7.01, 13.5], [13.45, 1.77, 3.43], [12.85, 3.89, 0.21], [8.74, 1.01, 2.55], [7.79, 11.05, 8.6], [0.76, 3.98, 11.35]]}}, "density": {"method": "The volume that VASP's r²SCAN+rVV10 gave after the learned potential's quench.", "known_error": "It was about 4% under the measured density in 32 chalcogenide glasses and films.", "g_per_cm3": 4.97}, "thermal_conductivity": {"method": "Calculated by the harmonic theory of Allen and Feldman, in r²SCAN+rVV10 without spin, by our plane-wave PAW DFT code. That relaxed the cell's atoms again at its volume, to 0.003 eV/Å, and found its force constants by perturbation theory, at 300 eV and Γ. They were interpolated to 4×4×4 wavevectors, with the long-ranged forces of the Born charges. A mode's diffusivity sums its couplings to the others by the heat flux, and we gave that sum's delta function a Gaussian's standard deviation of 0.38 meV, which is four spacings of the lower half of the modes. The modes have Bose–Einstein statistics, and the structure is frozen at every temperature. Anharmonicity, the long free paths of sound waves, any electrons' heat and a film's interfaces are left out.", "known_error": "It usually reads low, and it failed its check on changes. For about 35 chalcogenide glasses and films at room temperature, it gave a median of about 0.75 of the measured value, and 0.6 to 1.15 for eight in ten. Most bulk selenides read about 0.7, as did Ge₂Sb₂Te₅, the best-measured film, while one laboratory's films and two Te-rich glasses mostly read high. It followed the changes among bulk Ge–Ga–Se glasses, but among like tellurides it did worse than assuming none. Other temperatures are unchecked, and many such glasses soften or crystallise below 600 K.", "cautions": ["Some of these results are doubtful; see the notes after them."], "at_300_k_w_per_m_k": 0.152, "along_x_y_and_z_at_300_k_w_per_m_k": [0.144, 0.158, 0.154], "by_temperature_w_per_m_k": {"100 K": 0.139, "150 K": 0.147, "200 K": 0.15, "250 K": 0.151, "300 K": 0.152, "400 K": 0.153, "500 K": 0.153, "600 K": 0.153}, "notes_on_the_results": {"cautions": ["In this cell, some interpolated modes away from Γ are imaginary, and are left out."]}}, "dielectric_response": {"method": "Perturbation theory in r²SCAN+rVV10 by our DFT code, on one shifted k-point, with the ions' part from the harmonic modes at Γ. One soft mode can dominate that part in a cell.", "known_error": "These weren't checked against measurements, and defect levels in a quenched cell's gap can inflate them. In 99 chalcogenide cells the electronic constant was a median 6% above that of a method in VASP, and the static one 9%.", "electronic_dielectric_constant": 11.2, "static_dielectric_constant": 18.1, "mean_born_charges_e": {"As": -0.11, "Ge": 2.17, "Sb": 1.95, "Se": -1.81}}, "run_times": ["r²SCAN+rVV10 relaxation, perturbation theory with a field and Allen–Feldman sums in our DFT code (100 atoms): 1,171 s on 16 vCPUs (AMD EPYC)."]}